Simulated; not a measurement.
{"formula": "Bi2Se3", "space_group": "R-3m", "property": "sound speeds, the Debye temperature, and rough estimates of the thermal conductivity", "method": {"name": "Christoffel's equation for sound, starting from the crystal as relaxed in MS2", "program": "VASP 6.6.1", "run_in": "MS2", "by_quantity": ["Debye temperature, longitudinal speed of sound, transverse speed of sound: MS2, from the elastic constants"], "in_general": "The elastic constants, from strained cells in the ground state's own method, give the speeds and the Debye temperature. Cahill's model gives the conductivity of a glass, and Slack's formula a rough one for the crystal, with no scattering calculated and the anharmonicity guessed from Poisson's ratio. In our test on 51 measured crystals, with r²SCAN's elastic constants, Slack's was typically off by a factor of 2.6, either way. The ground state's own program gives the stresses. Our own scripts fit the elastic constants to them, and apply the published formulas.", "caveats": ["MS2 has no long-range dispersion forces, so any speed that rests on contacts between neutral layers, chains or molecules is unsure."]}, "notes": ["MS2 has no long-range dispersion forces, so any speed that rests on contacts between neutral layers, chains or molecules is unsure."], "values": {"longitudinal_sound_speed_of_a_polycrystal_in_km/s": 2.33, "shear_sound_speed_of_a_polycrystal_in_km/s": 1.38, "Debye_mean_of_the_sound_speeds_in_km/s": 1.4, "highest_sound_speed_in_any_direction_in_km/s": 3.19, "lowest_sound_speed_in_any_direction_in_km/s": 1.02, "acoustic_impedance_of_a_polycrystal_in_MRayl": 17.1, "Debye_temperature_from_the_elastic_constants_in_K": 134, "least_lattice_thermal_conductivity_at_300_K_by_Cahill's_model_in_W/(m_K)": 0.29, "lattice_thermal_conductivity_at_300_K_by_Slack's_formula_in_W/(m_K)": 1.8}, "structure": {"cell": {"a": 4.128, "c": 30.087}, "sites": [["Bi", "6c", 0, 0, 0.3975], ["Se", "3a", 0, 0, 0], ["Se", "6c", 0, 0, 0.2174]], "relaxed_in": "MS2", "starting_structure": "a measured one from the Crystallography Open Database"}, "notes_on_the_results": {"notes": ["Sound, from the elastic constants by VASP's MS2: in a polycrystal 2.33 km/s lengthwise and 1.38 in shear, from a bulk modulus of 21.2 GPa, a shear modulus of 14.0 GPa and a density of 7.35 g/cm³. Its acoustic impedance is 17.1 MRayl.", "The three waves' speeds in km/s are 3.17, 1.94 and 1.02 along a; 1.49, 1.09 and 1.09 along c. Over all directions they range from 1.02 to 3.19.", "Debye temperature: 134 K, from a mean speed of 1.40 km/s, which is over the single crystal's directions and weights the slowest waves most.", "Cahill's model gives 0.29 W/(m K) at 300 K for the conductivity that its lattice would have as a glass, which is roughly the least that it could have.", "Slack's formula gives 1.8 W/(m K) at 300 K, for 5 atoms in the primitive cell and a Grüneisen parameter of 1.41, which is only guessed from Poisson's ratio, 0.23. No scattering of phonons was calculated."]}, "run_times": {"this_calculation": ["The learned potential PET-OMat, finite-difference Hessian to precondition DFT's relaxation, 5 runs (5 atoms): 11 to 12 s each on 4 vCPUs (AMD EPYC), summing to 57 s.", "VASP, MS2 relaxation in a fixed cell for the elastic constants, 5 runs (5 atoms, 432 k-points): from 90 s (2 steps) to 4.3 min (3 steps) on 16 vCPUs, summing to 15 min.", "VASP, MS2 single point for the elastic constants (5 atoms, 432 k-points): 81 s on 4 vCPUs (Intel Xeon).", "Together these used 4.3 vCPU-hours."]}}